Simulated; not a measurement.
{"formula": "Mg3Hg", "space_group": "R32", "property": "electric field gradients and quadrupole couplings", "method": {"name": "r²SCAN", "program": "dft", "known_error": "These runs use's own PAW data, which differ from the ground state's."}, "notes": ["The gradients are for atoms at rest. Vzz is the tensor's principal value of largest size. A coupling is the size of eQVzz/h, for the isotope's tabulated quadrupole moment Q (Stone, IAEA, INDC(NDS)-0833, 2021). A site's number counts its element's sites in the structure's order.", "Spin–orbit coupling is left out, which can move the gradients at and beside Hg. In our tests it moved some heavy elements' by next to nothing, and Bi's in Bi₂Se₃ by over half.", "The remaining notes are on the crystal's structure and ground state.", "A real form can lie above another if it is made at high pressure or temperature. DFT can also misrank two forms, as r²SCAN puts rutile above anatase, and hcp Co above bcc."], "caution": "Some of these results are doubtful; see the notes after them.", "structure": {"cell": {"a": 8.256, "c": 26.344}, "sites": [["Mg", "6c", 0, 0, 0.0559], ["Mg", "6c", 0, 0, 0.1788], ["Mg", "6c", 0, 0, 0.3646], ["Mg", "18f", 0.0054, 0.7497, 0.7245], ["Mg", "18f", 0.028, 0.3018, 0.5561], ["Hg", "9d", 0.32, 0, 0], ["Hg", "9e", 0.6722, 0, 0.5]], "relaxed_in": "r²SCAN", "starting_structure": "a calculated one from the Materials Project"}, "values": {"sites": {"Mg1": {"Vzz_1e21_V_per_m2": 0.4, "asymmetry": 0.0, "isotope": "25Mg", "quadrupole_coupling_size_MHz": 1.9, "highest_NQR_line_MHz": 0.571}, "Mg2": {"Vzz_1e21_V_per_m2": 0.86, "asymmetry": 0.0, "isotope": "25Mg", "quadrupole_coupling_size_MHz": 4.16, "highest_NQR_line_MHz": 1.25}, "Mg3": {"Vzz_1e21_V_per_m2": 0.99, "asymmetry": 0.0, "isotope": "25Mg", "quadrupole_coupling_size_MHz": 4.75, "highest_NQR_line_MHz": 1.43}, "Mg4": {"Vzz_1e21_V_per_m2": 1.15, "asymmetry": 0.6, "isotope": "25Mg", "quadrupole_coupling_size_MHz": 5.54, "highest_NQR_line_MHz": 1.57}, "Mg5": {"Vzz_1e21_V_per_m2": 1.0, "asymmetry": 0.84, "isotope": "25Mg", "quadrupole_coupling_size_MHz": 4.83, "highest_NQR_line_MHz": 1.31}, "Hg1": {"Vzz_1e21_V_per_m2": -6.22, "asymmetry": 0.91, "Vzz_axis": "at 21° to its shortest bond (to Mg)", "isotope": "201Hg", "quadrupole_coupling_size_MHz": 58.2, "highest_NQR_line_MHz": 32.9}, "Hg2": {"Vzz_1e21_V_per_m2": -11.4, "asymmetry": 0.95, "Vzz_axis": "at 31° to its shortest bond (to Mg)", "isotope": "201Hg", "quadrupole_coupling_size_MHz": 107, "highest_NQR_line_MHz": 61.1}}}, "ground_state": {"method": "r²SCAN", "program": "dft", "energy_above_hull_meV_per_atom": 39, "magnetic_order": "none"}, "notes_on_the_results": {"notes": ["At Hg1, a coarser mesh of k-points changes the gradient by 11%.", "At Hg2, a coarser mesh of k-points changes the gradient by 5%.", "At Mg1, Mg2, Mg3, Mg4 and Mg5, a coarser mesh of k-points may change the gradient by up to a quarter, or by 0.04 × 10²¹ V/m² where it is small.", "We haven't compared a gradient at Hg1 and Hg2 with measurement, so the known error doesn't cover it.", "Where the asymmetry is near 1, Vzz's sign and axis say little.", "The remaining notes are on the crystal's structure and ground state.", "Another structure of this formula, one from the Materials Project in space group P6_3/mmc, lies 25 meV per atom below the crystal."]}, "run_times": {"this_property": ["r²SCAN single point with electric field gradients (24 atoms, 432 k-points): 1.8 min on 4 vCPUs (Intel Xeon).", "r²SCAN single point with electric field gradients on a coarser k-mesh as a check (24 atoms, 196 k-points): 56 s on 4 vCPUs (Intel Xeon).", "Together these used 11 vCPU-minutes."]}}